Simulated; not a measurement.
{"step": "NiCl2* + H* → NiCl* + HCl*", "face": "NiSi₂(111)", "about": "Part of a network of reactions for the thermal atomic layer deposition of NiSi2 on itself. The slab was cut from the crystal at rev-vdW-DF2's lattice (a = 5.437 Å), and is 10.9 Å thick, with its lowest 50% of atoms held and Si outermost. In rev-vdW-DF2 it had the lowest surface energy of 18 endings of 9 low-index faces that aren't polar, each in its smallest cell, at chemical potentials midway between those of the film's equilibria with its two neighbouring solids. In rev-vdW-DF2's tests of this slab with Cl, CO and an adatom, a finer k-mesh than the energies' moved an energy of adsorption by up to 0.02 eV (2.5%), a wider cell (where the site was the same) by 0.009 eV (1.1%), and more held layers by 0.01 eV (1.2%), where the percentages are of those energies' mean size.", "method": "Plane-wave PAW DFT in our DFT code. rev-vdW-DF2 made the structures and vibrations, from starts that learned potentials proposed, and r²SCAN+rVV10, optB88-vdW and RPBE are single points on those structures. optB88-vdW is close kin to rev-vdW-DF2, so their agreement shows little, and RPBE has no dispersion, so it binds large fragments too weakly. A star marks what is adsorbed. Each fragment is alone in its cell on a clean face, where a film that grows is crowded and rough. Energies are electronic, with no zero-point energy unless they say so. The slab is Ni36Si72, with its lowest 54 atoms held, in a cell of 1.15 nm² by 27.5 Å, with a dipole correction. Its k-mesh is 2×2 shifted for structures and 3×3 shifted for energies, which are extrapolated from a Gaussian smearing of 0.2 eV. Each energy had a search for lower electronic states. rev-vdW-DF2's also tested for a magnet, and the other methods have spin only where it found one. Wavenumbers are with the slab held still, so by the reduced mass the stretch of a bond to one of its atoms is too low, by up to about half where that atom is much the lighter. Reactants and products are each at their lowest found, and apart, from runs that aren't among those timed here. For a metal complex that any cycle doses, a whole silane, H2, O2, O3 and N2O, that is only among the forms in which it lands from the gas. Atoms count as bonded within 1.22 times the sum of their covalent radii plus 0.1 Å, and hollows of different stacking aren't told apart.", "search": "The learned potential PET-MAD began 36 scans and 80 guesses with the bonds half made, and refined the lowest, which it also tried at 24 other places. Another learned potential climbed from 32 copies of the lowest tops. DFT tried 2 of the lowest paths, and a lower one may exist. Moves between sites and conformers are taken to be faster than the step. One calculator jumped between all these structures, which is the likely cause of any warning on its trajectory's energy.", "known_errors": ["Against 15 barriers of small molecules on Ru, Rh, Ir and NiAl, derived from measurements (three are those of functionals that match molecular beams, one of them RPBE), the mean absolute error was 0.41 eV (46% of the mean size) in rev-vdW-DF2, 0.50 (55%) in r²SCAN+rVV10, 0.35 (39%) in optB88-vdW and 0.16 (18%) in RPBE. On average rev-vdW-DF2 put the 7 from the gas 0.56 eV (77%) too low, the 5 splittings on the surface 0.29 eV (31%) too low and the 3 recombinations 0.28 eV (22%) too high. In rev-vdW-DF2, 29 differences between them of over 0.2 eV (0.87 on average) were 58% off, and 86% had the right sign. So rev-vdW-DF2 missed our pass mark (0.2 eV and 25%, with differences under 50% off and 85% right in sign). RPBE met it. Trends between faces are barely tested. No measured case had a halogen, a precursor or a large ligand, or was on Mo or a silicide.", "In all 26 whole reactions that were checked against tabulated enthalpies (of metal halides, carbonyls and RuO₄), all four methods put the way from the gaseous precursor to the film too far uphill, by a mean 1.6 to 1.9 eV a molecule (47% to 57% of the mean size). Their spread doesn't show this error, and how it's shared among the steps is unknown.", "A random 162 steps were searched again on PET-MAD alone, about three times as hard and from another seed. In rev-vdW-DF2 its top was over 0.1 eV lower (about 14% of a typical barrier) in 24, and that much higher in 11. Only 10 of the lower ones were converged saddles that lead to the products, and those were at most 0.5 eV lower.", "As a test of the program alone, VASP made r²SCAN+rVV10 single points on the same structures for 1099 steps of smaller fragments without spin. Its barriers differed from our DFT code's by a mean 0.004 eV (0.6% of their mean size), and by at most 0.03."], "outcome": "The top is a saddle that was converged on DFT's forces, with a negative curvature along its mode. DFT relaxations from its two sides gave the structures before and after it. Those could stop at 0.05 eV/Å, so either may be a shelf and no true minimum.", "top_above_the_reactants_eV": {"r²SCAN+rVV10": 1.79, "optB88-vdW": 1.64, "RPBE": 1.54}, "reaction_energy_eV": {"rev-vdW-DF2": 0.49, "r²SCAN+rVV10": 0.5, "optB88-vdW": 0.62, "RPBE": 0.27, "range": "0.35 eV, 74% of their mean size (0.13 eV without RPBE)", "signs": "agree"}, "rates": {"about": "By transition-state theory, at kT/h over the highest in free energy of the top and the two sides, with no tunnelling, diffusion or count of equivalent paths. Where two fragments meet, a constant is per site, and is to be multiplied by both coverages. The adsorbate's atoms vibrate harmonically on a rigid slab, with imaginary modes and those under 50 cm⁻¹ raised to that, which understates the entropy of what is loosely bound.", "°C": [200, 300, 400], "forward": {"rev-vdW-DF2_zero_point_change_to_the_top_eV": -0.11, "rev-vdW-DF2_prefactor_over_the_top_at_300_°C_per_s": "1.5e+13", "log10_rate_constant_per_s": {"rev-vdW-DF2": [-2.8, 0.1, 2.1], "r²SCAN+rVV10": [-4.9, -1.7, 0.6], "optB88-vdW": [-3.2, -0.3, 1.8], "RPBE": [-2.1, 0.6, 2.5], "range": [2.8, 2.3, 1.9], "range_without_RPBE": [2.1, 1.8, 1.5]}}, "backward": {"rev-vdW-DF2_zero_point_change_to_the_top_eV": -0.1, "rev-vdW-DF2_prefactor_over_the_top_at_300_°C_per_s": "1.0e+12", "log10_rate_constant_per_s": {"rev-vdW-DF2": [1.2, 3.1, 4.5], "r²SCAN+rVV10": [-0.7, 1.5, 3.1], "optB88-vdW": [2.3, 4.0, 5.2], "RPBE": [-0.5, 1.7, 3.2], "range": [3.0, 2.5, 2.1], "range_without_RPBE": [3.0, 2.5, 2.1]}}}, "in_rev-vdW-DF2": {"apart": {"NiCl2*": "Ni to 1 Ni and 2 Si; Cl to 1 Si (×2)", "H*": "H to 1 Si", "NiCl*": "Ni to 3 Ni and 4 Si; Cl to 1 Si", "HCl*": "no bond to the slab"}, "along_the_path": {"before": {"eV_against_the_top_on_the_structures_mesh": -1.5, "parting_Ni1–Cl3_Å": 2.26, "forming_Cl3–H4_Å": 3.93, "bonded": "Ni to 1 Ni and 2 Si; Cl to 1 Si (×2); H to 1 Si"}, "top": {"eV_against_the_top_on_the_structures_mesh": 0.0, "parting_Ni1–Cl3_Å": 3.63, "forming_Cl3–H4_Å": 1.58, "bonded": "Ni to 1 Ni and 3 Si; Cl to 1 Si; H to 1 Si"}, "after": {"eV_against_the_top_on_the_structures_mesh": -0.35, "parting_Ni1–Cl3_Å": 4.25, "forming_Cl3–H4_Å": 1.31, "bonded": "Ni to 1 Ni and 3 Si; Cl to 1 Si"}}, "at_the_top": {"bonds_to_the_slab_Å": {"Ni1–Si(s)": [2.33, 2.4, 2.77], "Ni1–Ni(s)": [2.34], "Cl2–Si(s)": [2.26], "H4–Si(s)": [1.82]}, "own_bonds_Å": {"Ni1–Cl2": 2.24, "Cl3–H4": 1.58}, "bader_charge_e": -0.9, "bader_charges_e": {"Ni1": 0.09, "Cl2": -0.64, "Cl3": -0.45, "H4": 0.1}, "work_function_eV": {"clean": 4.74, "with_it": 5.06}, "d_band_centre_of_the_bonded_atoms_when_clean_eV": -2.67, "largest_move_of_a_slab_atom_Å": 0.23, "wavenumbers_cm-1": "899i 48 56 74 100 107 155 194 210 273 585 764", "structure_Å": "Ni1 0.00 0.00 1.38; Cl2 -1.75 -1.11 2.25; Cl3 -0.64 3.41 2.44; H4 -1.46 4.44 1.57; Ni(s) -0.20 -0.20 -0.94; Si(s) -2.05 -1.27 0.01; Si(s) 1.69 -1.15 0.13; Si(s) -0.09 1.98 0.15; Si(s) -2.05 5.35 0.11"}}, "run_times": ["a search for a fragment's poses with the learned potential PET-MAD (111 atoms): 668 s on 16 vCPUs (AMD EPYC).", "a search for a step's saddles with the learned potential PET-MAD (112 atoms): 5,456 s on 16 vCPUs (AMD EPYC).", "rev-vdW-DF2 search for a saddle and its ends in our DFT code, with the learned potential PET-MAD choosing the steps (112 atoms): 988 s on 16 vCPUs (AMD EPYC).", "rev-vdW-DF2 relaxation of a slab in our DFT code (108 atoms): 33 s on 16 vCPUs (AMD EPYC).", "rev-vdW-DF2 single point on a slab in our DFT code, with a search for lower electronic states, 3 runs (108 to 112 atoms): 26 to 305 s each on 16 vCPUs (AMD EPYC).", "r²SCAN+rVV10 single point on a slab in our DFT code, with a search for lower electronic states, 2 runs (108 to 112 atoms): 128 to 269 s each on 16 vCPUs (AMD EPYC, Intel Xeon).", "optB88-vdW single point on a slab in our DFT code, with a search for lower electronic states, 2 runs (108 to 112 atoms): 47 to 59 s each on 16 vCPUs (AMD EPYC).", "RPBE single point on a slab in our DFT code, with a search for lower electronic states, 2 runs (108 to 112 atoms): 45 to 84 s each on 16 vCPUs (AMD EPYC).", "searches for saddles and their ends with a learned potential, and not DFT (112 atoms): 19 s on one shared H100.", "rev-vdW-DF2 force constants of an adsorbate by finite differences in our DFT code (112 atoms): 437 s on 16 vCPUs (AMD EPYC)."]}